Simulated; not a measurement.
{"formula": "CaFeO3", "space_group": "P2_1/c", "property": "relaxed structure and formation energy", "method": {"name": "r²SCAN", "program": "dft", "known_error": "On oxides and halides in our tests, it missed measured formation enthalpies by 0.07 eV per atom and volumes by 1% on average. Its competing phases and elements may have used any of our builds. Put on one zero, their energies agreed within 0.13 meV per atom in nine of ten, but about one magnetic run in fifty ended in another state."}, "notes": ["A learned potential took the relaxation's first steps, and DFT finished it. No distortion of lower symmetry was looked for, except any that an order of spins or orbitals brings, so the crystal may be unstable against one.", "The hull is built from a list of measured and predicted phases of these elements, in the same method. Most of those were relaxed by a learned potential and then loosely by DFT, which in a few left the potential's cell as it was.", "In our tests the cohesive energies of 22 transition metals missed by 0.4 eV per atom on average, and a compound carries its elements' errors in proportion.", "The states at the Fermi level are averaged over about 0.1 eV.", "A label such as Fe1 counts that element's sites, in the structure's order.", "The measured crystal that matches it was made under high pressure, and may be only metastable at normal pressure.", "The formation energy is relative to fcc Ca, ferromagnetic bcc Fe and O₂ molecules.", "Without a U, r²SCAN can turn an insulating oxide or halide with moments into a metal.", "r²SCAN can give a metal moments that are too large, or that the real one lacks, and can choose the wrong order."], "caution": "Some of these results are doubtful; see the notes after them.", "values": {"formation_energy_eV_per_atom": -2.275, "energy_above_hull_meV_per_atom": 0, "cohesive_energy_eV_per_atom": 5.33, "band_gap_eV": 0.0, "states_at_fermi_level_per_eV_per_atom": 0.06, "unenhanced_sommerfeld_coefficient_mJ_per_K2_per_mol_of_atoms": 0.14, "density_g_per_cm3": 4.53, "volume_Å3_per_atom": 10.55, "magnetic_order": "antiferromagnetic", "kind_of_order_is_decided_in_this_method": false, "net_moment_μB_per_formula_unit": 0.0, "dimensions_of_bonding": 3, "is_polar": false, "nearest_neighbours_Å": {"Fe–O": 1.87, "Ca–O": 2.34}, "neighbours": {"Ca": "10 O (8 at 2.34 to 2.61 and 2 at 2.95 to 2.97 Å) [2 more O at 3.14 to 3.15 Å]", "Fe1": "6 O (2 at 1.87 and 4 at 1.89 Å) [FeO₆ octahedron]", "Fe2": "6 O at 1.94 Å [FeO₆ octahedron]", "O1": "2 Fe at 1.89 and 1.94 Å (158° apart) and 3 Ca (1 at 2.37, 1 at 2.55 and 1 at 2.61 Å)", "O2": "2 Fe at 1.89 and 1.94 Å (158° apart) and 3 Ca (1 at 2.37, 1 at 2.55 and 1 at 2.61 Å)", "O3": "2 Fe at 1.87 and 1.94 Å (158° apart) and 4 Ca (2 at 2.34 to 2.44 and 2 at 2.95 to 2.97 Å)"}, "shortest_distances_of_other_pairs_Å": {"Ca–Fe": 3.09, "Ca–Ca": 3.7, "Fe–Fe": 3.74}, "lowest_mixture_of_other_formulas": [{"formula": "Ca2Fe3O8", "space_group": "P-1", "share_of_atoms": 0.52, "formation_energy_eV_per_atom": -2.077, "structure_is_from": "the Materials Project"}, {"formula": "Ca3Fe2O7", "space_group": "Cmc2_1", "share_of_atoms": 0.48, "formation_energy_eV_per_atom": -2.434, "structure_is_from": "the Materials Project"}], "energy_above_that_mixture_meV_per_atom": -27}, "structure": {"cell": {"a": 5.291, "b": 5.331, "c": 9.162, "beta": 125.28}, "sites": [["Ca", "4e", 0.2427, 0.0374, 0.75], ["Fe", "2a", 0, 0, 0], ["Fe", "2d", 0.5, 0, 0.5], ["O", "4e", 0.1761, 0.2179, 0.4652], ["O", "4e", 0.2471, 0.7116, 0.4654], ["O", "4e", 0.3121, 0.0117, 0.2451]], "relaxed_in": "r²SCAN", "before_relaxation": {"source": "a calculated one from the Materials Project", "space_group": "P2_1/c", "cell": {"a": 5.371, "b": 5.503, "c": 9.273, "beta": 124.22}, "sites": [["Ca", "4e", 0.2375, 0.0494, 0.7485], ["Fe", "2a", 0, 0, 0], ["Fe", "2d", 0.5, 0, 0.5], ["O", "4e", 0.1604, 0.211, 0.4595], ["O", "4e", 0.245, 0.6994, 0.4584], ["O", "4e", 0.3304, 0.0153, 0.2552]]}}, "measured": ["Measured at an unlisted temperature: a = 5.313 Å, b = 5.347 Å, c = 9.206 Å and β = 125.19° (Takeda et al., Solid State Sciences 2, 673, 2000; COD 1526749). That crystal was made under high pressure. The relaxed volume is 1.3% smaller. In the measured cell, the relaxed fractional coordinates put every atom within 0.02 Å of its measured place.", "The measured magnetic order is antiferromagnetic, in an incommensurate pattern, at 15 K, by neutron diffraction, on a powder (Woodward et al., Physical Review B, 2000).", "The measured ordered moment of its Fe atoms is 3.5 μB, the larger of two Fe moments, in a spiral model, at 15 K, by neutron diffraction, on a powder (Woodward et al., Physical Review B, 2000).", "The measured Néel temperature is 115 K (quoted by Matsuno et al., arXiv:cond-mat/0207250, 2002).", "A real order can be non-collinear, or repeat over a longer distance than any of the few arrangements that are calculated.", "An ordered moment that is measured by neutrons includes the orbital part, and in an antiferromagnet is lowered by zero-point fluctuations of the spins, while a calculated one is the spin within a sphere."], "notes_on_the_results": {"notes": ["In r²SCAN+U the crystal comes out ferromagnetic instead.", "The crystal's structure is within 0.1 Å of space group Pnma.", "Through its 10 O, Ca shares faces with 2 Ca and 4 Fe, edges with 4 Ca and 4 Fe, and corners with 8 Ca. Through its 6 O, each Fe shares faces with 4 Ca, edges with 4 Ca, and corners with 6 Fe (Fe–O–Fe 158°).", "Learned potentials relaxed some other structures of this formula and put them higher, and DFT didn't calculate them, so one may still be lower.", "The magnetic order is undecided, since the lowest states are too close to rank with confidence.", "A non-collinear magnetic order, of which none was calculated, is likely to be lower.", "In its magnetic order, a distortion shifts atoms by up to 0.02 Å, which is averaged out in the structure that is given.", "It has no gap, as the valence and conduction bands overlap, by at least 0.22 eV."]}, "run_times": {"relaxation_and_ground_state": ["The learned potential PET-OMat, first guess at the structure, which DFT may not use (20 atoms): 12 s on 4 vCPUs (Intel Xeon).", "r²SCAN single point (20 atoms, 48 k-points, spin-polarised): 18 s on 4 vCPUs (AMD EPYC).", "r²SCAN single point, 36 runs: from 9 s (20 atoms, 140 k-points, light settings) to 4.8 min (80 atoms, 128 k-points, spin-polarised) on 16 vCPUs (AMD EPYC), summing to 19 min.", "r²SCAN relaxation, 18 runs (spin-polarised): from 23 s (20 atoms, 96 k-points, 8 steps) to 4.2 min (80 atoms, 48 k-points, 7 steps) on 16 vCPUs, summing to 33 min.", "r²SCAN single point with band energies, 3 runs (40 atoms, 256 k-points, spin-polarised): from 2.9 min (bands at 15 k-points) to 5.1 min (bands at 176 k-points) on 16 vCPUs (AMD EPYC), summing to 11 min.", "Together these used 17 vCPU-hours."]}}